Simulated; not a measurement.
{"material": "BeCu on ZnO(0001)", "family": "contacts to zinc oxide and gallium oxide", "design": {"semiconductor": "ZnO", "face": "(0001)", "contact": "BeCu"}, "name": "BeCu on ZnO(0001)", "semiconductor": "ZnO", "semiconductor_face": "(0001)", "contact": "BeCu", "contact_structure": "relaxed from COD 9008807", "contact_space_group": "Pm-3m", "spin": "none, so any magnetic order is left out", "terminating_element": null, "segregated_element": null, "method": "Periodic cells of alternating semiconductor and contact, each with two interfaces and its own orientation of the contact, which takes the strain. The learned potential PET-MAD chose each cell's endings and arrangement. Our DFT code then relaxed all but the semiconductor's middle in r²SCAN (PAW, 480 eV). A barrier joins r²SCAN's Fermi level to the bulk's HSE06 band edges through the electrostatic potential in that middle, with spin–orbit coupling in the valence edge. It is the named face's, and the interface energy is the mean of that face's and the opposite one's. The interface energy is against the bulk semiconductor and the strained contact, whose strain energy is the learned potential's, at the chemical potentials given, which are in the middle of any range that is left free, and against the pure element for any added atoms. That with no reservoir has each cell at the potentials that favour it least, of those that the two crystals allow. A relaxation has settled once its forces are under 0.12 eV/Å and the next step promises under 0.03 eV, or once they are under 0.35 eV/Å and two steps have gained under 0.03 eV.", "check_against_measurements": {"summary": "This method failed its comparison with measurements on such contacts. Against published electron barriers of 28 contacts on ZnO and β-Ga₂O₃, it was 0.57 eV off (root mean square), and 0.28 eV too low on average. The difference between two contacts was 0.75 eV off, which is worse than the 0.25 eV of predicting none, as it makes barriers vary with the metal far more than measured ones do. Compounds and interface energies are unchecked. That comparison came before the search was made to favour stoichiometric faces, and a rerun of most of its cases was still worse than predicting none. The calculated gaps of ZnO and β-Ga₂O₃ are only 2.50 and 4.19 eV, against a measured 3.35 (as quoted in Allen's thesis, University of Canterbury, 2008) and 4.88 (as quoted by Mock et al., Physical Review B 96, 245205, 2017), so hole barriers are probably too low. So these values are this method's, and aren't known to be a real contact's.", "properties": {}}, "notes": ["on this polar face the barrier is rough, as the potential's slope in the semiconductor's middle is followed in a straight line to the face", "every interface is clean and at 0 K; the search lets the outer 3 to 4 Å of each crystal mix, which for a reactive metal can take up most or all of the contact, as that may be only 11 Å thick", "the search is short and can miss the lowest arrangement, and the barriers have no image lowering or band bending", "the k-mesh is shifted to leave out the zone's centre, so states at a band's very edge aren't sampled; a negative barrier means that the Fermi level lies in the band, and its size is rough", "VASP supplied the band edges' small steps from the k-mesh to the true extrema, and the spin–orbit shift", "in choosing the cells, any more or less O than a stoichiometric face has was priced at whichever end of the semiconductor's range of chemical potentials favours it least", "the search could add or remove outer atoms, so the element that meets the contact needn't be the one that usually ends this face"], "caution": "Some of these results are doubtful; see the notes after them.", "electron_barrier_eV": -0.95, "hole_barrier_eV": 3.45, "hse06_band_gap_eV": 2.5, "interface_energy_J_per_m2": -2.32, "interface_energy_with_no_reservoir_J_per_m2": -0.04, "values_are": "means over the cells", "cells_without_a_result": 0, "barrier_standard_error_eV": 0.19, "barrier_standard_error_is": "from the 0.27 eV by which such a contact's cells usually scatter", "chemical_potentials_against_the_elements_eV": {"Zn": -1.64, "O": -1.64, "Be": -0.11, "Cu": -0.11}, "cells": [{"contact_face": "(100)", "contact_strains_percent": [4.9, 1.0], "area_angstrom2": 45.4, "formula": "Be36Cu30O53Zn45", "electron_barrier_eV": -1.06, "hole_barrier_eV": 3.56, "interface_energy_J_per_m2": -2.62, "rough_electron_barrier_at_the_opposite_face_eV": -0.17, "depth_of_the_deepest_atom_whose_bonding_differs_from_the_bulks_angstrom": 5.4, "k_mesh": [6, 4, 1], "largest_force_eV_per_angstrom": 0.105, "relaxation_settled": true, "thickest_mixed_layer_angstrom": 0.7, "contact_atoms": 66, "contact_atoms_over_3.6_angstrom_from_the_semiconductors": 39, "structure_from_the_learned_potential": {"lattice_angstrom": [[0.0, 5.61, 0.0], [-8.097, -2.805, 0.0], [-1.467, 0.279, 40.359]], "species": ["Be", "Be", "Be", "Be", "Be", "Be", "Cu", "Cu", "Cu", "Cu", "Cu", "Cu", "Be", "Be", "O", "O", "Be", "Be", "Be", "Be", "O", "O", "O", "O", "O", "Zn", "Zn", "Zn", "Zn", "Zn", "O", "O", "O", "O", "O", "Zn", "Zn", "Zn", "Zn", "Zn", "O", "O", "O", "O", "O", "Zn", "Zn", "Zn", "Zn", "Zn", "O", "O", "O", "O", "O", "Zn", "Zn", "Zn", "Zn", "Zn", "O", "O", "O", "O", "O", "Zn", "Zn", "Zn", "Zn", "Zn", "O", "O", "O", "O", "O", "Zn", "Zn", "Zn", "Zn", "Zn", "O", "O", "O", "O", "O", "Zn", "Zn", "Zn", "Zn", "Zn", "Zn", "Zn", "Zn", "O", "O", "Zn", "O", "Zn", "O", "O", "Zn", "Zn", "O", "Zn", "O", "O", "O", "Zn", "Zn", "O", "Be", "Be", "Be", "O", "O", "O", "O", "O", "O", "Be", "Be", "Be", "Cu", "Cu", "Cu", "Cu", "Cu", "Cu", "Be", "Be", "Be", "Be", "Be", "Be", "Cu", "Cu", "Cu", "Cu", "Cu", "Cu", "Be", "Be", "Be", "Be", "Be", "Be", "Cu", "Cu", "Cu", "Cu", "Cu", "Cu", "Be", "Be", "Be", "Be", "Be", "Be", "Cu", "Cu", "Cu", "Cu", "Cu", "Cu"], "cartesian_positions_angstrom": [[-7.477, 2.868, -15.623], [-2.221, 2.867, -15.626], [-7.448, -0.038, -15.613], [-2.233, -0.036, -15.612], [-4.851, -0.018, -15.591], [-4.842, 2.912, -15.572], [-0.814, 4.149, -14.442], [-0.78, 1.349, -14.441], [-6.175, 1.541, -14.261], [-3.52, 1.54, -14.264], [-6.2, -1.404, -14.142], [-3.494, 4.207, -14.144], [-4.848, 0.11, -13.316], [-4.851, 2.728, -12.646], [-0.305, 3.819, -12.514], [-1.301, 1.015, -12.512], [-6.936, 0.344, -12.38], [-2.765, 0.343, -12.38], [-1.341, 2.624, -12.132], [-0.27, 5.427, -12.13], [-4.854, 2.793, -11.054], [-6.549, 0.016, -10.887], [-3.16, 0.019, -10.889], [-1.679, 2.797, -10.629], [-8.033, 2.793, -10.625], [-4.855, -0.933, -10.358], [-6.379, 1.871, -10.117], [-3.332, 1.872, -10.118], [-8.075, -0.948, -9.998], [-1.64, 4.664, -9.995], [-4.856, -0.934, -8.351], [-3.27, 1.869, -8.187], [-6.442, 1.869, -8.186], [-8.083, -0.936, -8.086], [-1.63, 4.674, -8.083], [-6.423, -0.005, -7.517], [-3.291, -0.004, -7.516], [-4.856, 2.86, -7.518], [-8.071, 2.779, -7.472], [-1.642, 2.779, -7.472], [-6.462, 0.002, -5.568], [-3.255, 0.002, -5.568], [-4.858, 2.819, -5.574], [0.007, -0.004, -5.527], [-1.626, 2.801, -5.527], [0.009, 1.875, -4.896], [-4.859, -0.936, -4.882], [-6.467, 1.867, -4.892], [-1.629, 4.68, -4.896], [-3.25, 1.867, -4.892], [0.0, 1.87, -2.929], [-4.858, -0.935, -2.929], [-6.478, 1.87, -2.929], [-1.619, 4.675, -2.929], [-3.239, 1.87, -2.929], [-6.478, 0.0, -2.296], [-3.239, 0.0, -2.296], [-4.858, 2.805, -2.296], [0.0, 0.0, -2.296], [-1.619, 2.805, -2.296], [-6.478, 0.0, -0.316], [-3.239, 0.0, -0.316], [-4.858, 2.805, -0.316], [0.0, 0.0, -0.316], [-1.619, 2.805, -0.316], [0.0, 1.87, 0.316], [-4.858, -0.935, 0.316], [-6.478, 1.87, 0.316], [-1.619, 4.675, 0.316], [-3.239, 1.87, 0.316], [0.0, 1.87, 2.296], [-4.858, -0.935, 2.296], [-6.478, 1.87, 2.296], [-1.619, 4.675, 2.296], [-3.239, 1.87, 2.296], [-6.478, 0.0, 2.929], [-3.239, 0.0, 2.929], [-4.858, 2.805, 2.929], [0.0, 0.0, 2.929], [-1.619, 2.805, 2.929], [-6.45, -0.004, 4.869], [-3.254, -0.019, 4.998], [-4.878, 2.802, 5.004], [-0.036, 0.011, 4.911], [-1.595, 2.825, 4.947], [0.05, 1.894, 5.776], [-4.903, -0.934, 5.616], [-6.542, 1.848, 5.371], [-1.605, 4.663, 5.629], [-3.209, 1.877, 5.275], [-3.419, 0.277, 7.967], [-6.947, 0.191, 7.806], [-8.228, -2.297, 7.854], [-5.044, -0.706, 7.626], [-1.767, 4.906, 7.658], [-5.16, 3.146, 8.479], [-3.444, 2.083, 8.566], [-1.76, 3.203, 8.643], [-6.829, 2.045, 8.58], [-8.261, -0.694, 9.032], [-6.866, 2.209, 10.606], [-3.539, 2.183, 10.662], [-5.188, 3.262, 10.538], [-8.327, -0.457, 10.928], [-1.953, 3.344, 10.754], [-8.347, -2.334, 11.583], [-6.7, 0.491, 11.598], [-5.134, -0.776, 11.643], [-1.898, 4.988, 11.755], [-3.565, 0.484, 11.718], [-7.914, -2.059, 13.061], [-6.822, 0.755, 13.195], [-3.767, 1.04, 13.183], [-4.799, 3.768, 13.383], [-7.955, -0.537, 13.616], [-7.25, 2.313, 13.702], [-1.997, 4.268, 13.646], [-5.204, 1.088, 13.775], [-2.673, 1.965, 13.773], [-1.316, 2.831, 13.872], [-5.71, 2.602, 13.872], [-3.348, 3.469, 13.832], [-4.949, -1.144, 15.695], [-7.696, -1.008, 15.738], [-2.219, 4.594, 15.729], [-7.656, 1.84, 15.768], [-2.326, 1.648, 15.814], [-4.962, 1.551, 15.849], [-3.632, 3.178, 16.996], [-6.266, 3.173, 17.001], [-0.919, 3.13, 16.997], [-0.932, 0.352, 17.049], [-6.334, 0.241, 17.053], [-3.596, 0.191, 17.072], [-2.288, 1.742, 18.313], [-4.951, 1.698, 18.3], [-7.655, 1.732, 18.283], [-2.242, 4.484, 18.335], [-4.968, -1.098, 18.368], [-7.665, -1.104, 18.32], [-0.929, 0.315, 19.6], [-3.593, 0.296, 19.61], [-6.328, 0.322, 19.596], [-0.895, 3.106, 19.602], [-3.622, 3.118, 19.618], [-6.306, 3.094, 19.598], [-2.266, 1.718, 20.91], [-4.956, 1.698, 20.894], [-7.668, 1.715, 20.895], [-2.252, 4.507, 20.919], [-4.97, -1.087, 20.907], [-7.656, -1.103, 20.89], [-0.913, 0.313, 22.189], [-3.613, 0.303, 22.19], [-6.322, 0.329, 22.182], [-0.895, 3.104, 22.191], [-3.624, 3.114, 22.191], [-6.306, 3.087, 22.164], [-2.283, 1.71, 23.493], [-4.98, 1.707, 23.502], [-7.645, 1.717, 23.504], [-2.241, 4.507, 23.493], [-4.993, -1.092, 23.446], [-7.631, -1.103, 23.444]]}, "structure_relaxed_in_r2scan": {"lattice_angstrom": [[0.0, 5.61, 0.0], [-8.097, -2.805, 0.0], [-1.463, 0.289, 40.401]], "species": ["Be", "Be", "Be", "Be", "Be", "Be", "Cu", "Cu", "Cu", "Cu", "Cu", "Cu", "Be", "Be", "O", "O", "Be", "Be", "Be", "Be", "O", "O", "O", "O", "O", "Zn", "Zn", "Zn", "Zn", "Zn", "O", "O", "O", "O", "O", "Zn", "Zn", "Zn", "Zn", "Zn", "O", "O", "O", "O", "O", "Zn", "Zn", "Zn", "Zn", "Zn", "O", "O", "O", "O", "O", "Zn", "Zn", "Zn", "Zn", "Zn", "O", "O", "O", "O", "O", "Zn", "Zn", "Zn", "Zn", "Zn", "O", "O", "O", "O", "O", "Zn", "Zn", "Zn", "Zn", "Zn", "O", "O", "O", "O", "O", "Zn", "Zn", "Zn", "Zn", "Zn", "Zn", "Zn", "Zn", "O", "O", "Zn", "O", "Zn", "O", "O", "Zn", "Zn", "O", "Zn", "O", "O", "O", "Zn", "Zn", "O", "Be", "Be", "Be", "O", "O", "O", "O", "O", "O", "Be", "Be", "Be", "Cu", "Cu", "Cu", "Cu", "Cu", "Cu", "Be", "Be", "Be", "Be", "Be", "Be", "Cu", "Cu", "Cu", "Cu", "Cu", "Cu", "Be", "Be", "Be", "Be", "Be", "Be", "Cu", "Cu", "Cu", "Cu", "Cu", "Cu", "Be", "Be", "Be", "Be", "Be", "Be", "Cu", "Cu", "Cu", "Cu", "Cu", "Cu"], "cartesian_positions_angstrom": [[-7.475, 2.857, -15.628], [-2.231, 2.85, -15.632], [-7.446, -0.045, -15.629], [-2.251, -0.042, -15.628], [-4.853, -0.043, -15.61], [-4.848, 2.906, -15.606], [-0.816, 4.149, -14.467], [-0.794, 1.35, -14.462], [-6.173, 1.522, -14.281], [-3.531, 1.523, -14.273], [-6.212, -1.432, -14.161], [-3.484, 4.182, -14.165], [-4.852, 0.084, -13.312], [-4.855, 2.713, -12.656], [-0.316, 3.833, -12.5], [-1.286, 1.027, -12.498], [-6.932, 0.373, -12.389], [-2.772, 0.38, -12.387], [-1.334, 2.633, -12.115], [-0.272, 5.436, -12.113], [-4.854, 2.795, -11.043], [-6.554, 0.026, -10.889], [-3.153, 0.025, -10.89], [-1.676, 2.8, -10.611], [-8.031, 2.798, -10.608], [-4.854, -0.926, -10.383], [-6.376, 1.874, -10.116], [-3.332, 1.875, -10.119], [-8.072, -0.935, -9.997], [-1.637, 4.674, -9.996], [-4.855, -0.934, -8.363], [-3.267, 1.869, -8.179], [-6.443, 1.869, -8.177], [-8.082, -0.934, -8.079], [-1.629, 4.676, -8.078], [-6.418, -0.005, -7.523], [-3.293, -0.004, -7.524], [-4.855, 2.863, -7.524], [-8.069, 2.781, -7.476], [-1.642, 2.781, -7.476], [-6.463, 0.001, -5.564], [-3.254, 0.001, -5.564], [-4.858, 2.819, -5.568], [0.006, -0.006, -5.522], [-1.626, 2.799, -5.522], [0.009, 1.874, -4.902], [-4.858, -0.935, -4.888], [-6.466, 1.867, -4.898], [-1.629, 4.679, -4.902], [-3.251, 1.867, -4.898], [0.0, 1.87, -2.929], [-4.858, -0.935, -2.929], [-6.478, 1.87, -2.929], [-1.619, 4.675, -2.929], [-3.239, 1.87, -2.929], [-6.478, 0.0, -2.296], [-3.239, 0.0, -2.296], [-4.858, 2.805, -2.296], [0.0, 0.0, -2.296], [-1.619, 2.805, -2.296], [-6.478, 0.0, -0.316], [-3.239, 0.0, -0.316], [-4.858, 2.805, -0.316], [0.0, 0.0, -0.316], [-1.619, 2.805, -0.316], [0.0, 1.87, 0.316], [-4.858, -0.935, 0.316], [-6.478, 1.87, 0.316], [-1.619, 4.675, 0.316], [-3.239, 1.87, 0.316], [0.0, 1.87, 2.296], [-4.858, -0.935, 2.296], [-6.478, 1.87, 2.296], [-1.619, 4.675, 2.296], [-3.239, 1.87, 2.296], [-6.478, 0.0, 2.929], [-3.239, 0.0, 2.929], [-4.858, 2.805, 2.929], [0.0, 0.0, 2.929], [-1.619, 2.805, 2.929], [-6.479, 0.008, 4.886], [-3.263, -0.006, 4.982], [-4.872, 2.821, 4.984], [-0.044, 0.002, 4.908], [-1.589, 2.82, 4.944], [0.032, 1.875, 5.745], [-4.911, -0.916, 5.62], [-6.524, 1.874, 5.358], [-1.628, 4.666, 5.624], [-3.212, 1.89, 5.345], [-3.403, 0.269, 7.956], [-6.88, 0.16, 7.857], [-8.226, -2.31, 7.848], [-5.04, -0.71, 7.632], [-1.753, 4.896, 7.651], [-5.136, 3.125, 8.47], [-3.425, 2.075, 8.553], [-1.758, 3.21, 8.654], [-6.825, 2.035, 8.538], [-8.248, -0.692, 8.996], [-6.857, 2.209, 10.582], [-3.537, 2.181, 10.649], [-5.187, 3.269, 10.506], [-8.325, -0.467, 10.914], [-1.944, 3.346, 10.722], [-8.34, -2.346, 11.546], [-6.7, 0.492, 11.554], [-5.125, -0.78, 11.645], [-1.897, 4.983, 11.754], [-3.556, 0.485, 11.691], [-7.913, -2.07, 13.026], [-6.824, 0.754, 13.149], [-3.765, 1.035, 13.153], [-4.796, 3.743, 13.37], [-7.954, -0.545, 13.554], [-7.25, 2.303, 13.66], [-2.002, 4.251, 13.625], [-5.208, 1.068, 13.712], [-2.668, 1.953, 13.75], [-1.312, 2.818, 13.823], [-5.708, 2.57, 13.826], [-3.346, 3.454, 13.819], [-4.955, -1.121, 15.73], [-7.7, -1.025, 15.752], [-2.199, 4.588, 15.742], [-7.646, 1.815, 15.779], [-2.335, 1.66, 15.823], [-4.959, 1.573, 15.864], [-3.636, 3.175, 17.01], [-6.281, 3.177, 17.015], [-0.906, 3.128, 17.016], [-0.915, 0.351, 17.063], [-6.346, 0.239, 17.061], [-3.6, 0.202, 17.084], [-2.287, 1.738, 18.323], [-4.958, 1.702, 18.329], [-7.65, 1.728, 18.31], [-2.242, 4.487, 18.344], [-4.964, -1.098, 18.381], [-7.674, -1.104, 18.352], [-0.934, 0.314, 19.623], [-3.591, 0.294, 19.632], [-6.328, 0.307, 19.625], [-0.901, 3.108, 19.629], [-3.615, 3.122, 19.639], [-6.31, 3.111, 19.621], [-2.274, 1.718, 20.929], [-4.964, 1.702, 20.914], [-7.663, 1.722, 20.92], [-2.25, 4.508, 20.939], [-4.968, -1.093, 20.928], [-7.657, -1.105, 20.923], [-0.913, 0.315, 22.204], [-3.62, 0.303, 22.196], [-6.32, 0.319, 22.198], [-0.895, 3.102, 22.197], [-3.627, 3.115, 22.208], [-6.306, 3.101, 22.19], [-2.285, 1.708, 23.513], [-4.986, 1.706, 23.531], [-7.642, 1.714, 23.532], [-2.242, 4.508, 23.51], [-4.986, -1.094, 23.473], [-7.641, -1.102, 23.478]]}}, {"contact_face": "(110)", "contact_strains_percent": [4.9, -0.1], "area_angstrom2": 63.6, "formula": "Be43Cu38O66Zn56", "electron_barrier_eV": -0.84, "hole_barrier_eV": 3.34, "interface_energy_J_per_m2": -2.02, "rough_electron_barrier_at_the_opposite_face_eV": -0.27, "depth_of_the_deepest_atom_whose_bonding_differs_from_the_bulks_angstrom": 5.5, "k_mesh": [6, 2, 1], "largest_force_eV_per_angstrom": 0.042, "relaxation_settled": true, "thickest_mixed_layer_angstrom": 1.2, "contact_atoms": 81, "contact_atoms_over_3.6_angstrom_from_the_semiconductors": 47, "structure_from_the_learned_potential": {"lattice_angstrom": [[0.0, 5.61, 0.0], [-11.336, -2.805, 0.0], [-0.618, 2.458, 35.465]], "species": ["Be", "Cu", "Cu", "Be", "Cu", "Cu", "Be", "Be", "Be", "Cu", "Cu", "Be", "Cu", "O", "O", "Cu", "Be", "Be", "Be", "Be", "Be", "Be", "O", "O", "O", "O", "O", "O", "O", "Zn", "Zn", "Zn", "Zn", "Zn", "Zn", "Zn", "O", "O", "O", "O", "O", "O", "O", "Zn", "Zn", "Zn", "Zn", "Zn", "Zn", "Zn", "O", "O", "O", "O", "O", "O", "O", "Zn", "Zn", "Zn", "Zn", "Zn", "Zn", "Zn", "O", "O", "O", "O", "O", "O", "O", "Zn", "Zn", "Zn", "Zn", "Zn", "Zn", "Zn", "O", "O", "O", "O", "O", "O", "O", "Zn", "Zn", "Zn", "Zn", "Zn", "Zn", "Zn", "O", "O", "O", "O", "O", "O", "O", "Zn", "Zn", "Zn", "Zn", "Zn", "Zn", "Zn", "O", "O", "O", "O", "O", "O", "O", "Zn", "Zn", "Zn", "Zn", "Zn", "Zn", "Zn", "Zn", "Zn", "Zn", "Zn", "O", "O", "O", "O", "O", "O", "O", "Zn", "Zn", "Zn", "Be", "Be", "Be", "O", "O", "O", "O", "O", "Be", "O", "O", "Be", "O", "Be", "Be", "Cu", "Cu", "Cu", "Cu", "Cu", "Cu", "Cu", "Cu", "Be", "Be", "Cu", "Be", "Be", "Be", "Cu", "Cu", "Cu", "Be", "Cu", "Be", "Cu", "Be", "Cu", "Be", "Cu", "Be", "Cu", "Be", "Cu", "Be", "Cu", "Be", "Cu", "Be", "Cu", "Be", "Cu", "Be", "Cu", "Be", "Cu", "Be", "Cu", "Be", "Cu", "Be", "Cu", "Be", "Cu", "Be", "Cu", "Be", "Cu", "Be"], "cartesian_positions_angstrom": [[-4.73, 2.09, -14.525], [-2.803, 0.743, -14.418], [-10.122, 0.755, -14.413], [-8.25, 1.99, -14.419], [-6.457, 0.627, -14.387], [-10.098, -2.294, -14.277], [-0.861, 4.784, -14.177], [-0.737, 1.995, -14.173], [-4.551, -0.809, -14.187], [-2.872, 3.266, -14.124], [-6.472, 3.509, -14.194], [-8.385, -0.686, -14.159], [-4.596, 0.888, -12.749], [-0.317, 1.916, -12.568], [-1.205, 4.741, -12.563], [-8.361, 3.295, -12.592], [-4.664, 3.2, -12.558], [-6.583, -0.486, -12.467], [-2.8, -0.555, -12.4], [-10.062, -0.449, -12.379], [-1.361, 3.099, -12.143], [-0.206, 0.313, -12.109], [-4.814, 2.8, -11.018], [-6.494, -0.091, -10.962], [-3.17, -0.046, -10.921], [-9.787, -0.016, -10.893], [-8.108, 2.788, -10.726], [-1.624, 2.932, -10.616], [-11.303, -2.674, -10.587], [-6.47, 1.844, -10.308], [-3.226, 1.86, -10.199], [-4.838, -0.953, -10.201], [-9.702, 1.846, -10.146], [-8.149, -0.94, -10.158], [-1.588, 4.783, -9.912], [0.003, 1.988, -9.903], [-6.448, 1.85, -8.323], [-3.256, 1.856, -8.246], [-4.855, -0.942, -8.269], [-9.707, 1.85, -8.182], [-8.095, -0.922, -8.218], [-1.628, 4.697, -8.017], [-0.0, 1.893, -8.008], [-8.055, 2.791, -7.58], [-4.88, 2.797, -7.559], [-6.47, 0.012, -7.558], [-3.294, 0.02, -7.478], [-1.682, 2.791, -7.449], [-11.282, 2.792, -7.437], [-9.669, 0.013, -7.444], [-9.696, 0.004, -5.508], [-6.473, 0.003, -5.602], [-8.076, 2.805, -5.612], [-3.264, 0.007, -5.539], [-4.871, 2.808, -5.605], [0.013, 0.001, -5.497], [-1.642, 2.806, -5.51], [-0.001, 1.884, -4.886], [-8.075, -0.951, -4.896], [-9.684, 1.884, -4.884], [-4.877, -0.946, -4.893], [-6.479, 1.863, -4.901], [-1.628, 4.687, -4.889], [-3.268, 1.876, -4.882], [0.0, 1.87, -2.929], [-8.097, -0.935, -2.929], [-9.716, 1.87, -2.929], [-4.858, -0.935, -2.929], [-6.478, 1.87, -2.929], [-1.619, 4.675, -2.929], [-3.239, 1.87, -2.929], [-9.716, 0.0, -2.296], [-6.478, 0.0, -2.296], [-8.097, 2.805, -2.296], [-3.239, 0.0, -2.296], [-4.858, 2.805, -2.296], [0.0, 0.0, -2.296], [-1.619, 2.805, -2.296], [-9.716, 0.0, -0.316], [-6.478, 0.0, -0.316], [-8.097, 2.805, -0.316], [-3.239, 0.0, -0.316], [-4.858, 2.805, -0.316], [0.0, 0.0, -0.316], [-1.619, 2.805, -0.316], [0.0, 1.87, 0.316], [-8.097, -0.935, 0.316], [-9.716, 1.87, 0.316], [-4.858, -0.935, 0.316], [-6.478, 1.87, 0.316], [-1.619, 4.675, 0.316], [-3.239, 1.87, 0.316], [0.0, 1.87, 2.296], [-8.097, -0.935, 2.296], [-9.716, 1.87, 2.296], [-4.858, -0.935, 2.296], [-6.478, 1.87, 2.296], [-1.619, 4.675, 2.296], [-3.239, 1.87, 2.296], [-9.716, 0.0, 2.929], [-6.478, 0.0, 2.929], [-8.097, 2.805, 2.929], [-3.239, 0.0, 2.929], [-4.858, 2.805, 2.929], [0.0, 0.0, 2.929], [-1.619, 2.805, 2.929], [-9.7, 0.011, 4.944], [-6.523, 0.01, 4.972], [-8.091, 2.838, 4.942], [-3.205, -0.039, 4.898], [-4.94, 2.822, 4.892], [0.049, -0.002, 4.94], [-1.646, 2.772, 4.929], [0.012, 1.877, 5.512], [-8.132, -0.942, 5.656], [-9.666, 1.865, 5.59], [-4.878, -0.909, 5.261], [-6.535, 1.866, 5.606], [-1.554, 4.647, 5.47], [-3.311, 1.876, 5.634], [-3.219, 0.257, 7.577], [-4.613, 2.64, 7.677], [-1.597, 2.915, 7.983], [-11.203, 2.894, 8.097], [-9.577, 1.917, 7.595], [-1.555, 4.782, 7.525], [-6.429, 1.873, 7.624], [-8.109, -0.904, 7.679], [-4.795, -0.99, 8.251], [-3.036, 1.888, 8.679], [0.027, 1.963, 7.531], [-6.548, 0.066, 8.371], [-9.705, 0.083, 8.306], [-8.001, 2.853, 8.387], [-4.358, -1.039, 9.734], [-2.999, 1.74, 10.232], [0.022, 1.689, 10.403], [-3.744, 0.19, 10.534], [-10.5, 0.268, 10.173], [-3.808, 3.344, 10.588], [-10.624, -2.514, 10.086], [-1.486, 1.735, 10.744], [-11.205, 1.681, 10.502], [-7.024, 0.136, 10.368], [-7.452, 2.948, 10.369], [-2.843, 4.551, 11.08], [-1.343, 4.483, 10.925], [-7.222, 1.547, 11.053], [-7.292, -1.252, 11.066], [-9.322, 3.076, 11.882], [-9.364, 0.26, 11.933], [-5.059, 0.391, 12.053], [-5.052, 3.079, 12.092], [-1.337, 0.423, 12.3], [-1.354, 2.996, 12.33], [-7.094, 3.111, 13.474], [-7.128, 0.325, 13.448], [-8.977, 1.693, 13.708], [-8.943, -1.115, 13.689], [-3.31, 0.268, 13.875], [-5.267, -1.088, 13.809], [-5.252, 1.705, 13.839], [-1.402, 4.524, 13.974], [-3.295, 3.136, 13.919], [-10.831, -2.489, 13.88], [-10.867, 0.278, 13.937], [-1.434, 1.685, 14.06], [-8.956, 0.279, 15.578], [-7.084, -1.09, 15.416], [-1.412, 3.123, 15.798], [-10.855, -1.132, 15.749], [-5.198, 3.128, 15.649], [-3.311, 1.698, 15.682], [-8.932, 3.122, 15.572], [-7.083, 1.696, 15.445], [-1.402, 0.277, 15.804], [-10.826, 1.727, 15.683], [-5.196, 0.282, 15.635], [-3.306, 4.512, 15.739], [-10.862, 0.346, 17.529], [-8.989, -1.097, 17.457], [-3.295, 3.059, 17.582], [-1.373, 1.693, 17.632], [-7.088, 3.126, 17.39], [-5.207, 1.687, 17.416], [-10.848, -2.557, 17.577], [-8.948, 1.695, 17.398], [-3.285, 0.348, 17.546], [-1.443, 4.5, 17.649], [-7.089, 0.282, 17.378], [-5.168, -1.081, 17.493], [-1.425, 3.081, 19.51], [-10.845, -1.055, 19.279], [-5.231, 3.05, 19.25], [-3.298, 1.616, 19.474], [-8.924, 3.067, 19.268], [-7.093, 1.671, 19.248], [-1.418, 0.274, 19.504], [-10.866, 1.656, 19.432], [-5.224, 0.379, 19.285], [-3.345, 4.579, 19.312], [-8.933, 0.34, 19.282], [-7.073, -1.056, 19.291]]}, "structure_relaxed_in_r2scan": {"lattice_angstrom": [[0.0, 5.61, 0.0], [-11.336, -2.805, 0.0], [-0.608, 2.459, 35.49]], "species": ["Be", "Cu", "Cu", "Be", "Cu", "Cu", "Be", "Be", "Be", "Cu", "Cu", "Be", "Cu", "O", "O", "Cu", "Be", "Be", "Be", "Be", "Be", "Be", "O", "O", "O", "O", "O", "O", "O", "Zn", "Zn", "Zn", "Zn", "Zn", "Zn", "Zn", "O", "O", "O", "O", "O", "O", "O", "Zn", "Zn", "Zn", "Zn", "Zn", "Zn", "Zn", "O", "O", "O", "O", "O", "O", "O", "Zn", "Zn", "Zn", "Zn", "Zn", "Zn", "Zn", "O", "O", "O", "O", "O", "O", "O", "Zn", "Zn", "Zn", "Zn", "Zn", "Zn", "Zn", "O", "O", "O", "O", "O", "O", "O", "Zn", "Zn", "Zn", "Zn", "Zn", "Zn", "Zn", "O", "O", "O", "O", "O", "O", "O", "Zn", "Zn", "Zn", "Zn", "Zn", "Zn", "Zn", "O", "O", "O", "O", "O", "O", "O", "Zn", "Zn", "Zn", "Zn", "Zn", "Zn", "Zn", "Zn", "Zn", "Zn", "Zn", "O", "O", "O", "O", "O", "O", "O", "Zn", "Zn", "Zn", "Be", "Be", "Be", "O", "O", "O", "O", "O", "Be", "O", "O", "Be", "O", "Be", "Be", "Cu", "Cu", "Cu", "Cu", "Cu", "Cu", "Cu", "Cu", "Be", "Be", "Cu", "Be", "Be", "Be", "Cu", "Cu", "Cu", "Be", "Cu", "Be", "Cu", "Be", "Cu", "Be", "Cu", "Be", "Cu", "Be", "Cu", "Be", "Cu", "Be", "Cu", "Be", "Cu", "Be", "Cu", "Be", "Cu", "Be", "Cu", "Be", "Cu", "Be", "Cu", "Be", "Cu", "Be", "Cu", "Be", "Cu", "Be", "Cu", "Be"], "cartesian_positions_angstrom": [[-4.748, 2.114, -14.567], [-2.814, 0.732, -14.439], [-10.143, 0.752, -14.443], [-8.266, 1.98, -14.458], [-6.469, 0.624, -14.437], [-10.114, -2.315, -14.31], [-0.888, 4.785, -14.206], [-0.707, 1.985, -14.201], [-4.548, -0.856, -14.229], [-2.86, 3.242, -14.18], [-6.485, 3.508, -14.229], [-8.406, -0.689, -14.204], [-4.634, 0.849, -12.845], [-0.324, 1.907, -12.591], [-1.222, 4.724, -12.586], [-8.366, 3.326, -12.618], [-4.696, 3.151, -12.558], [-6.596, -0.478, -12.496], [-2.815, -0.51, -12.406], [-10.048, -0.453, -12.412], [-1.343, 3.09, -12.147], [-0.204, 0.297, -12.127], [-4.819, 2.834, -11.016], [-6.505, -0.091, -10.982], [-3.16, -0.039, -10.918], [-9.788, -0.019, -10.916], [-8.1, 2.792, -10.743], [-1.634, 2.926, -10.632], [-11.297, -2.685, -10.609], [-6.468, 1.845, -10.328], [-3.248, 1.869, -10.205], [-4.846, -0.926, -10.196], [-9.682, 1.841, -10.169], [-8.148, -0.939, -10.162], [-1.587, 4.781, -9.921], [0.007, 1.981, -9.925], [-6.447, 1.849, -8.334], [-3.252, 1.859, -8.248], [-4.853, -0.937, -8.264], [-9.71, 1.849, -8.195], [-8.102, -0.922, -8.219], [-1.622, 4.698, -8.024], [-0.001, 1.893, -8.025], [-8.054, 2.789, -7.594], [-4.881, 2.797, -7.568], [-6.472, 0.015, -7.564], [-3.288, 0.022, -7.483], [-1.677, 2.793, -7.457], [-11.279, 2.795, -7.446], [-9.673, 0.018, -7.452], [-9.696, 0.003, -5.507], [-6.473, 0.004, -5.596], [-8.077, 2.804, -5.611], [-3.258, 0.007, -5.535], [-4.868, 2.808, -5.601], [0.016, -0.002, -5.498], [-1.639, 2.803, -5.508], [0.001, 1.882, -4.895], [-8.073, -0.951, -4.908], [-9.681, 1.882, -4.894], [-4.874, -0.944, -4.905], [-6.477, 1.865, -4.912], [-1.625, 4.686, -4.899], [-3.267, 1.877, -4.891], [0.0, 1.87, -2.929], [-8.097, -0.935, -2.929], [-9.716, 1.87, -2.929], [-4.858, -0.935, -2.929], [-6.478, 1.87, -2.929], [-1.619, 4.675, -2.929], [-3.239, 1.87, -2.929], [-9.716, 0.0, -2.296], [-6.478, 0.0, -2.296], [-8.097, 2.805, -2.296], [-3.239, 0.0, -2.296], [-4.858, 2.805, -2.296], [0.0, 0.0, -2.296], [-1.619, 2.805, -2.296], [-9.716, 0.0, -0.316], [-6.478, 0.0, -0.316], [-8.097, 2.805, -0.316], [-3.239, 0.0, -0.316], [-4.858, 2.805, -0.316], [0.0, 0.0, -0.316], [-1.619, 2.805, -0.316], [0.0, 1.87, 0.316], [-8.097, -0.935, 0.316], [-9.716, 1.87, 0.316], [-4.858, -0.935, 0.316], [-6.478, 1.87, 0.316], [-1.619, 4.675, 0.316], [-3.239, 1.87, 0.316], [0.0, 1.87, 2.296], [-8.097, -0.935, 2.296], [-9.716, 1.87, 2.296], [-4.858, -0.935, 2.296], [-6.478, 1.87, 2.296], [-1.619, 4.675, 2.296], [-3.239, 1.87, 2.296], [-9.716, 0.0, 2.929], [-6.478, 0.0, 2.929], [-8.097, 2.805, 2.929], [-3.239, 0.0, 2.929], [-4.858, 2.805, 2.929], [0.0, 0.0, 2.929], [-1.619, 2.805, 2.929], [-9.704, 0.005, 4.934], [-6.516, 0.007, 4.964], [-8.083, 2.833, 4.934], [-3.184, -0.055, 4.877], [-4.929, 2.833, 4.903], [0.049, -0.01, 4.936], [-1.657, 2.763, 4.932], [0.006, 1.872, 5.524], [-8.13, -0.946, 5.654], [-9.661, 1.863, 5.589], [-4.863, -0.893, 5.282], [-6.524, 1.868, 5.615], [-1.548, 4.636, 5.508], [-3.308, 1.849, 5.601], [-3.263, 0.223, 7.585], [-4.663, 2.653, 7.732], [-1.547, 2.924, 8.102], [-11.208, 2.897, 8.113], [-9.578, 1.926, 7.579], [-1.558, 4.77, 7.548], [-6.457, 1.883, 7.622], [-8.12, -0.898, 7.662], [-4.829, -0.998, 8.279], [-3.061, 1.891, 8.61], [0.029, 1.965, 7.524], [-6.577, 0.081, 8.396], [-9.701, 0.096, 8.311], [-8.027, 2.874, 8.416], [-4.365, -1.039, 9.751], [-2.995, 1.739, 10.189], [0.03, 1.693, 10.373], [-3.731, 0.194, 10.51], [-10.506, 0.274, 10.148], [-3.79, 3.339, 10.556], [-10.628, -2.513, 10.061], [-1.481, 1.746, 10.666], [-11.202, 1.686, 10.487], [-7.051, 0.182, 10.362], [-7.449, 2.993, 10.355], [-2.83, 4.551, 11.057], [-1.332, 4.485, 10.922], [-7.23, 1.594, 11.059], [-7.312, -1.207, 11.07], [-9.272, 3.07, 11.935], [-9.34, 0.266, 11.968], [-5.039, 0.389, 12.087], [-5.016, 3.065, 12.112], [-1.341, 0.444, 12.29], [-1.351, 2.978, 12.323], [-7.075, 3.094, 13.501], [-7.109, 0.317, 13.494], [-8.98, 1.694, 13.748], [-8.938, -1.121, 13.722], [-3.29, 0.258, 13.869], [-5.23, -1.095, 13.84], [-5.204, 1.707, 13.877], [-1.398, 4.527, 13.963], [-3.276, 3.143, 13.905], [-10.841, -2.478, 13.863], [-10.87, 0.262, 13.916], [-1.438, 1.682, 14.066], [-8.952, 0.274, 15.57], [-7.081, -1.101, 15.467], [-1.411, 3.13, 15.786], [-10.852, -1.135, 15.764], [-5.202, 3.126, 15.652], [-3.32, 1.699, 15.682], [-8.939, 3.124, 15.578], [-7.085, 1.696, 15.491], [-1.406, 0.262, 15.796], [-10.817, 1.724, 15.67], [-5.198, 0.279, 15.638], [-3.315, 4.504, 15.77], [-10.86, 0.352, 17.512], [-8.987, -1.096, 17.45], [-3.306, 3.046, 17.583], [-1.374, 1.693, 17.627], [-7.096, 3.126, 17.426], [-5.227, 1.691, 17.421], [-10.859, -2.577, 17.573], [-8.932, 1.69, 17.381], [-3.288, 0.357, 17.541], [-1.452, 4.492, 17.65], [-7.098, 0.272, 17.411], [-5.178, -1.088, 17.49], [-1.448, 3.075, 19.5], [-10.847, -1.055, 19.262], [-5.228, 3.037, 19.273], [-3.288, 1.605, 19.47], [-8.939, 3.04, 19.269], [-7.088, 1.668, 19.233], [-1.412, 0.269, 19.497], [-10.9, 1.636, 19.433], [-5.221, 0.396, 19.296], [-3.359, 4.577, 19.288], [-8.953, 0.356, 19.302], [-7.078, -1.055, 19.279]]}}], "notes_on_the_results": {"notes": ["in cells 1 and 2 one or more of the contact's atoms have at least four O neighbours, as in their oxide, which the mixed layer's thickness can miss; the barrier is that of this reacted interface", "in cells 1 and 2 the two interfaces together hold much more O than the semiconductor's formula gives, as the search could add and remove atoms; a real contact with less O to draw on could have another barrier", "at electron barriers under 0.37 eV the Fermi level is inside r²SCAN's own conduction band, whose electrons may hold the barrier up", "a negative interface energy may mean that the two crystals gain by reacting, or may come from where a free chemical potential was put in its range. The barrier is that of the arrangements found, and another search could give a different one", "the search could add or remove atoms at the chemical potentials given, as if from a reservoir, and the interface energy includes what that gained; had the two crystals been their only source, with pure elements left over, the same cells would give −0.04 J/m², or less if those elements reacted in turn"]}, "run_times": ["structure search with the learned potential PET-MAD, 3 runs (127 to 203 atoms): 438 to 926 s each on 16 vCPUs (AMD EPYC, Intel Xeon).", "r²SCAN relaxation in our DFT code, 2 runs (164 to 203 atoms): 239 to 602 s each on 16 vCPUs (AMD EPYC).", "r²SCAN single point in our DFT code (164 atoms): 1,626 s on 16 vCPUs (AMD EPYC).", "r²SCAN single point in our DFT code (203 atoms): 234 s on 16 vCPUs (AMD EPYC)."]}